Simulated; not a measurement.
{"series": "Nb through openings in monolayer GaS", "what_changes": "the opening", "about": "These values are gathered from the members' own records, and the series may have further members that aren't given here. A pair of members is compared in the methods that have both. The methods disagree on it if two put it in opposite orders, each by more than any stated margin, and it's otherwise too close to tell if one is within that margin. Signs are counted likewise. A percentage is null where the mean size is within the margin. Agreement between methods doesn't show that they're right.", "quantities": [{"quantity": "the barrier for one neutral atom to pass through, from where it lands on the upper face (0 where it falls into the opening; a low one can hide a deep trap, as it leaves out the energy to get away), in eV", "methods_and_checks": ["Plane-wave PAW DFT in our DFT code, on a neutral, free-standing sheet. r²SCAN+rVV10 (in TaS₂ and NbS₂, rev-vdW-DF2) relaxed the minima and paths, which the learned potential PET-MAD-S 1.6 proposed, and the other functionals are single points at its structures. The barriers are unchecked, as we found no measured one for a metal's passage through a known opening. Against related measurements, mostly on supported sheets or bulk crystals, r²SCAN+rVV10 missed two of our marks. Taking a top under the free atom's energy plus 0.3 eV as passable, it gave 4 of 5 reported outcomes (3 of them inferred with DFT's help), but not the only one that was blocked, Au at bilayer silica. For K on graphene it gave a binding 46% (0.46 eV) stronger, and a height just over 7% lower, than those on graphite, against marks of 25% and 7%. It met our marks on 6 bond lengths in graphene's holes (1.2% off on average; 4 are EXAFS fits of N-doped carbon powders) and on adatoms' sites and magnetism (5 of 6 right, but not Co's site). The search can miss a lower path or minimum. A second one, with other random starts and twice the effort, moved 5 of 58 random cases' barriers by over 0.1 eV: one down by 0.4 eV (53%), and four up by 8 to 14%. Another learned potential led DFT to a barrier over 0.1 eV lower in 2 of 27 (by 4 to 5%), and to such a deeper minimum in 1 of 28 (by 7% of its binding). Cells about twice as large moved 10 barriers by 0.05 eV on average (1.5% of their mean, but 45% of the smallest), and their binding energies by up to 7%, though the cases that depend most on the k-mesh weren't among them. In 4 cases VASP, on the same structures, differed by up to 0.02 eV in the barrier (at most 8%) and up to 0.13 eV in the binding energy (29% of that one)."], "members": [{"member": "no defect", "note": "A trap lies on the path, out of which the atom has to climb about 2.1 eV in r²SCAN+rVV10, more than the barrier from above. The highest hop stays outside the sheet, on one face, so the crossing itself is easier than the barrier. A negative barrier means that those single points put the top's structure under the landing's, so that they show no barrier at that structure. The top is a crossing of two electronic states, and not a smooth saddle. Other functionals would put that crossing elsewhere, so their single points there are probably too low.", "r²SCAN+rVV10": 0.11, "HSE06+rVV10": 0.05, "rev-vdW-DF2": -0.01, "RPBE": 0.15}, {"member": "one S vacancy in the upper face", "note": "A trap lies on the path, out of which the atom has to climb about 2.9 eV in r²SCAN+rVV10, more than the barrier from above. On the way from below the atom meets a trap, out of which it has to climb about 2.7 eV in r²SCAN+rVV10, more than the barrier from that side. In r²SCAN+rVV10 the opening holds the atom 4.0 eV more tightly than the perfect sheet does, so getting away costs more than passing. At the landing from below the guest has pulled one of the sheet's atoms from its place, so the opening has changed.", "r²SCAN+rVV10": 1.99, "HSE06+rVV10": 1.93, "rev-vdW-DF2": 1.45, "RPBE": 1.67}], "agreement": {"margin": 0.1, "all methods": {"on_each_member's_sign": {"agree": 1, "disagree": 0, "too_close_to_tell": 1}, "on_each_pair's_order": {"agree": 1, "disagree": 0}}, "HSE06+rVV10 against r²SCAN+rVV10": {"on_each_member's_sign": {"agree": 1, "disagree": 0, "too_close_to_tell": 1}, "on_each_pair's_order": {"agree": 1, "disagree": 0}, "mean_difference": -0.06, "mean_absolute_difference_as_percent_of_the_mean_size": 5.7, "mean_absolute_difference_in_changes_between_members_as_percent_of_their_mean_size": 0.0}, "rev-vdW-DF2 against r²SCAN+rVV10": {"on_each_member's_sign": {"agree": 1, "disagree": 0, "too_close_to_tell": 1}, "on_each_pair's_order": {"agree": 1, "disagree": 0}, "mean_difference": -0.33, "mean_absolute_difference_as_percent_of_the_mean_size": 31.4, "mean_absolute_difference_in_changes_between_members_as_percent_of_their_mean_size": 22.3}, "RPBE against r²SCAN+rVV10": {"on_each_member's_sign": {"agree": 2, "disagree": 0}, "on_each_pair's_order": {"agree": 1, "disagree": 0}, "mean_difference": -0.14, "mean_absolute_difference_as_percent_of_the_mean_size": 17.1, "mean_absolute_difference_in_changes_between_members_as_percent_of_their_mean_size": 19.1}}}, {"quantity": "the atom's binding energy in the deepest minimum that was found at the opening with the sheet's atoms in their places, from the free atom (positive where it binds), in eV", "methods_and_checks": ["Plane-wave PAW DFT in our DFT code, on a neutral, free-standing sheet. r²SCAN+rVV10 (in TaS₂ and NbS₂, rev-vdW-DF2) relaxed the minima and paths, which the learned potential PET-MAD-S 1.6 proposed, and the other functionals are single points at its structures. The barriers are unchecked, as we found no measured one for a metal's passage through a known opening. Against related measurements, mostly on supported sheets or bulk crystals, r²SCAN+rVV10 missed two of our marks. Taking a top under the free atom's energy plus 0.3 eV as passable, it gave 4 of 5 reported outcomes (3 of them inferred with DFT's help), but not the only one that was blocked, Au at bilayer silica. For K on graphene it gave a binding 46% (0.46 eV) stronger, and a height just over 7% lower, than those on graphite, against marks of 25% and 7%. It met our marks on 6 bond lengths in graphene's holes (1.2% off on average; 4 are EXAFS fits of N-doped carbon powders) and on adatoms' sites and magnetism (5 of 6 right, but not Co's site). The search can miss a lower path or minimum. A second one, with other random starts and twice the effort, moved 5 of 58 random cases' barriers by over 0.1 eV: one down by 0.4 eV (53%), and four up by 8 to 14%. Another learned potential led DFT to a barrier over 0.1 eV lower in 2 of 27 (by 4 to 5%), and to such a deeper minimum in 1 of 28 (by 7% of its binding). Cells about twice as large moved 10 barriers by 0.05 eV on average (1.5% of their mean, but 45% of the smallest), and their binding energies by up to 7%, though the cases that depend most on the k-mesh weren't among them. In 4 cases VASP, on the same structures, differed by up to 0.02 eV in the barrier (at most 8%) and up to 0.13 eV in the binding energy (29% of that one)."], "members": [{"member": "no defect", "note": "In r²SCAN+rVV10 a minimum with an atom of the sheet out of its place lies 0.2 eV deeper. The top is a crossing of two electronic states, and not a smooth saddle. Other functionals would put that crossing elsewhere, so their single points there are probably too low.", "r²SCAN+rVV10": 3.18, "HSE06+rVV10": 3.28, "rev-vdW-DF2": 3.86, "RPBE": 3.04}, {"member": "one S vacancy in the upper face", "note": "At the landing from below the guest has pulled one of the sheet's atoms from its place, so the opening has changed.", "r²SCAN+rVV10": 5.31, "HSE06+rVV10": 5.46, "rev-vdW-DF2": 5.73, "RPBE": 4.82}], "agreement": {"margin": 0.1, "all methods": {"on_each_member's_sign": {"agree": 2, "disagree": 0}, "on_each_pair's_order": {"agree": 1, "disagree": 0}}, "HSE06+rVV10 against r²SCAN+rVV10": {"on_each_member's_sign": {"agree": 2, "disagree": 0}, "on_each_pair's_order": {"agree": 1, "disagree": 0}, "mean_difference": 0.125, "mean_absolute_difference_as_percent_of_the_mean_size": 2.9, "mean_absolute_difference_in_changes_between_members_as_percent_of_their_mean_size": 2.3}, "rev-vdW-DF2 against r²SCAN+rVV10": {"on_each_member's_sign": {"agree": 2, "disagree": 0}, "on_each_pair's_order": {"agree": 1, "disagree": 0}, "mean_difference": 0.55, "mean_absolute_difference_as_percent_of_the_mean_size": 13.0, "mean_absolute_difference_in_changes_between_members_as_percent_of_their_mean_size": 12.2}, "RPBE against r²SCAN+rVV10": {"on_each_member's_sign": {"agree": 2, "disagree": 0}, "on_each_pair's_order": {"agree": 1, "disagree": 0}, "mean_difference": -0.315, "mean_absolute_difference_as_percent_of_the_mean_size": 7.4, "mean_absolute_difference_in_changes_between_members_as_percent_of_their_mean_size": 16.4}}}]}